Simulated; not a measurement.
{"material": "amorphous SiO₂/largely crystalline HfO₂ with an oxide layer of 75% Nb and 25% Ca", "family": "dipole layers between amorphous silica and largely crystalline hafnia", "design": {"dopant": "Ca", "codopant": "Nb", "share": 75}, "added_cations_1e14_per_cm2": {"Ca": 1.81, "Nb": 5.44}, "method": "Learned potentials made this structure. NEP89 quenched the two films, and PET-MAD relaxed them, and then, with every mass set to 25 u, melted the middle of the stack at 5000 K, held it at 3200 K for 4.5 ps, cooled it to 1400 K in 9 ps and then to 100 K, and relaxed it. r²SCAN at 500 eV (PAW, Γ point, dipole correction) then relaxed it for up to 12 steps, towards 0.12 eV/Å. Atoms tagged 0 stayed where the potentials put them, and those tagged 2 moved as one body. The undoped stacks' and crystalline oxides' values were calculated beforehand in the DFT code, with the same PAW files. A threshold shift is the vacuum step of a blank, which is the same stack with a layer of HfO₂, less this stack's.", "check_against_measurements": "This method missed its check: for six elements, differences between mean shifts were 0.32 V off, where 0.25 was allowed and predicting no change gives 0.44. That supports a large change's direction, and not its size. The other quantities are unchecked. No measured shift was compared for Ca. No measured shift was compared for Nb.", "limits": "There is no silicon channel, gate metal or fixed charge, and the layer was put at the interface by hand. The potentials have no explicit long-range electrostatics. PET-MAD's energies favour large dipoles more than r²SCAN's do, so it probably exaggerates differences between layers. The slab's free faces can set its gap. The melt's height is fixed by an assumed volume for each oxide, which the added thickness mostly repeats.", "note": "This is one small glass. Its step scatters from glass to glass by 0.6 to 1.2 V, depending on the layer, so only the mean of many is a prediction. A state's shares are as the DFT code divides it among the atoms, and another division would give other shares.", "zero_of_the_shifts": "The blank only adds HfO₂ to HfO₂, which should shift nothing, yet its vacuum step lies 0.26 ± 0.05 V from that of the stack with no layer, for an unknown cause. So the zero of these shifts is unsure by about that much, and those from the blank were mostly more negative than the measured ones.", "threshold_shift_of_all_cells_V": {"mean": -0.289, "standard_error": 0.073, "cells": 126, "mean_from_the_stack_with_no_layer": -0.029}, "r2SCAN": {"vacuum_step_hafnia_less_silica_eV": -2.866, "slab_gap_eV": 1.758, "highest_filled_state_shares": {"O": 0.95, "Si": 0.03, "Hf": 0.0, "Nb": 0.0, "Ca": 0.02}, "lowest_empty_state_shares": {"O": 0.31, "Si": 0.0, "Hf": 0.06, "Nb": 0.63, "Ca": 0.0}, "threshold_shift_V": 1.484, "largest_force_left_eV_per_angstrom": 0.084, "dopants": {"Ca": {"effective_coordination_number": 4.33, "oxygen_bond_angstrom": 2.329, "share_of_its_oxygens_on_Si": 0.44, "share_of_its_oxygens_on_Hf": 0.56}, "Nb": {"effective_coordination_number": 5.08, "oxygen_bond_angstrom": 1.942, "share_of_its_oxygens_on_Si": 0.3, "share_of_its_oxygens_on_Hf": 0.64}}, "Si_O_Si_bridges": 40, "oxygens_on_one_Si": 16, "O_O_bonds": 0}, "structure_from_the_learned_potentials": {"cell_angstrom": [10.5, 10.5, 30.0], "elements": "O O O O O O O O Si O Si O O O Si O Si O O Si O Si O O Si Si Si O O O Si O O O Si O Si O O O Si O O O O O O O O Si Si Si Si O Si O O O O Si O O Si O Si O Si O O O Si Si Hf O O Hf Hf O O O O Hf O O O O O Hf O Hf O O O O Hf O O Hf O Hf O Hf O O O O O O Hf O O O O Hf Hf Hf O Hf O O Hf O O O Hf O Hf O O O Hf Hf O O Hf O Hf O O O Hf O Hf O O O Nb Nb O Ca O O O O O O Nb O O O O O Ca O O Nb O Nb Nb", "tags": "0010101011011011001010000001111001010101011010001010001011110011101010112121222212122121111211212112121222112222121121221121221221221121111212111111111111111111111111111", "positions_angstrom": [[5.346, 7.885, 5.742], [6.791, 5.822, 6.142], [9.401, 3.493, 14.674], [0.037, 2.566, 6.958], [7.808, 9.06, 12.9], [3.437, 4.273, 8.377], [8.964, 7.451, 11.12], [1.665, 0.792, 5.99], [3.724, 9.148, 11.572], [10.324, 9.393, 12.22], [1.586, 2.216, 6.752], [7.188, 4.889, 10.021], [8.55, 10.03, 10.472], [2.336, 8.826, 7.488], [7.211, 10.187, 9.577], [1.813, 3.111, 10.352], [7.77, 0.373, 6.59], [4.191, 5.452, 6.118], [0.315, 3.521, 12.494], [1.474, 7.513, 7.964], [7.008, 5.948, 18.888], [8.383, 5.905, 6.412], [7.542, 0.557, 8.186], [5.347, 9.317, 7.938], [9.937, 8.491, 6.202], [5.214, 8.133, 9.053], [2.143, 9.734, 6.127], [3.499, 6.821, 15.019], [4.615, 8.736, 12.893], [4.176, 8.435, 10.186], [0.395, 0.135, 13.06], [5.153, 6.782, 8.137], [8.458, 3.424, 8.277], [2.833, 3.094, 12.774], [2.932, 2.97, 9.192], [3.843, 0.252, 11.417], [5.375, 6.476, 6.54], [7.472, 0.347, 14.883], [8.534, 5.994, 8.037], [2.317, 8.429, 11.787], [9.028, 3.075, 6.779], [9.649, 1.046, 13.583], [9.794, 5.084, 10.128], [8.937, 9.77, 6.291], [0.817, 6.354, 11.786], [9.098, 7.178, 5.665], [3.725, 9.862, 5.686], [1.899, 6.135, 7.185], [6.181, 0.655, 10.375], [8.52, 4.809, 9.147], [7.724, 9.279, 14.505], [2.922, 4.879, 6.946], [5.168, 9.394, 6.31], [10.449, 7.977, 7.656], [6.083, 2.56, 16.574], [0.84, 8.941, 5.423], [6.681, 8.6, 9.677], [1.277, 1.104, 12.098], [1.883, 9.181, 19.05], [1.54, 2.694, 11.902], [6.382, 10.398, 5.876], [2.355, 1.893, 8.138], [2.133, 6.928, 11.044], [4.301, 2.47, 9.94], [10.152, 4.46, 13.627], [8.192, 1.866, 6.082], [4.938, 1.412, 11.037], [2.261, 3.598, 6.154], [1.654, 7.28, 9.516], [8.988, 4.465, 5.927], [9.773, 6.08, 11.412], [8.879, 8.968, 11.661], [3.979, 2.431, 24.152], [5.579, 3.907, 17.359], [2.69, 4.184, 24.522], [0.199, 9.519, 16.108], [1.314, 4.183, 23.052], [0.191, 9.433, 22.756], [7.971, 5.926, 22.562], [7.966, 9.428, 22.561], [1.873, 2.371, 18.84], [3.976, 9.431, 24.153], [10.088, 9.349, 18.216], [5.444, 5.932, 22.754], [5.13, 7.681, 24.573], [1.83, 0.245, 17.124], [2.718, 9.431, 22.57], [8.438, 2.371, 20.433], [9.935, 2.528, 18.884], [2.054, 5.501, 15.834], [6.732, 9.401, 18.976], [7.936, 7.68, 24.514], [6.953, 0.656, 20.933], [5.327, 2.367, 12.284], [1.313, 7.684, 23.054], [9.385, 7.777, 20.42], [2.685, 0.681, 24.524], [3.118, 9.546, 20.569], [1.59, 7.625, 20.957], [3.981, 5.931, 24.15], [9.411, 0.508, 20.253], [6.565, 4.183, 23.047], [5.295, 2.504, 15.151], [10.376, 7.684, 24.577], [5.132, 4.182, 24.575], [2.688, 7.684, 24.526], [5.152, 4.956, 13.285], [1.575, 4.187, 20.743], [9.224, 9.431, 24.145], [2.721, 5.935, 22.569], [0.194, 2.434, 22.756], [5.44, 9.433, 22.757], [6.813, 4.307, 20.876], [9.226, 2.432, 24.146], [5.717, 7.527, 19.056], [5.669, 0.791, 19.237], [5.127, 0.682, 24.577], [3.017, 2.437, 20.508], [7.934, 0.684, 24.51], [10.374, 0.682, 24.574], [0.49, 7.643, 19.144], [9.864, 5.834, 18.866], [7.937, 4.185, 24.523], [9.39, 4.174, 20.624], [6.557, 0.683, 23.045], [7.968, 2.44, 22.562], [8.13, 9.407, 20.452], [0.197, 5.934, 22.761], [10.379, 4.181, 24.576], [4.192, 7.799, 20.423], [1.311, 0.683, 23.052], [9.226, 5.93, 24.148], [6.977, 2.486, 19.13], [4.536, 7.899, 17.366], [6.56, 7.683, 23.044], [1.857, 6.074, 18.915], [3.062, 5.99, 20.469], [6.87, 7.639, 20.895], [1.597, 0.666, 20.784], [2.719, 2.429, 22.57], [8.322, 5.917, 20.412], [5.442, 2.433, 22.756], [0.535, 0.697, 18.898], [5.532, 1.196, 17.246], [4.548, 5.77, 19.001], [1.096, 10.06, 14.407], [4.589, 8.254, 14.692], [4.421, 3.44, 13.742], [9.161, 5.426, 12.788], [3.14, 2.229, 16.92], [4.142, 4.197, 20.794], [1.525, 7.954, 16.814], [3.721, 9.67, 15.55], [3.15, 3.986, 15.356], [3.395, 5.986, 11.098], [4.085, 10.036, 18.712], [0.46, 4.211, 19.036], [9.938, 0.936, 16.448], [7.653, 2.63, 16.363], [4.236, 0.738, 20.845], [4.448, 2.533, 19.085], [6.438, 8.368, 15.034], [5.251, 4.802, 10.869], [0.721, 5.355, 14.489], [9.059, 8.798, 15.298], [3.085, 9.125, 17.316], [1.07, 4.345, 17.248], [5.583, 4.172, 19.311], [8.842, 1.723, 15.184]]}, "structure_after_r2SCAN": {"cell_angstrom": [10.5, 10.5, 30.0], "elements": "O O O O O O O O Si O Si O O O Si O Si O O Si O Si O O Si Si Si O O O Si O O O Si O Si O O O Si O O O O O O O O Si Si Si Si O Si O O O O Si O O Si O Si O Si O O O Si Si Hf O O Hf Hf O O O O Hf O O O O O Hf O Hf O O O O Hf O O Hf O Hf O Hf O O O O O O Hf O O O O Hf Hf Hf O Hf O O Hf O O O Hf O Hf O O O Hf Hf O O Hf O Hf O O O Hf O Hf O O O Nb Nb O Ca O O O O O O Nb O O O O O Ca O O Nb O Nb Nb", "tags": "0010101011011011001010000001111001010101011010001010001011110011101010112121222212122121111211212112121222112222121121221121221221221121111212111111111111111111111111111", "positions_angstrom": [[5.346, 7.885, 5.742], [6.791, 5.822, 6.142], [9.449, 3.451, 14.664], [0.037, 2.566, 6.958], [7.958, 9.056, 12.86], [3.437, 4.273, 8.377], [9.047, 7.443, 11.073], [1.665, 0.792, 5.99], [3.792, 9.064, 11.602], [10.439, 9.429, 12.073], [1.586, 2.216, 6.752], [7.21, 4.895, 10.041], [8.574, 10.026, 10.428], [2.336, 8.826, 7.488], [7.218, 10.171, 9.555], [1.797, 3.172, 10.32], [7.77, 0.373, 6.59], [4.191, 5.452, 6.118], [0.372, 3.507, 12.513], [1.474, 7.513, 7.964], [7.186, 5.875, 18.792], [8.383, 5.905, 6.412], [7.542, 0.557, 8.186], [5.347, 9.317, 7.938], [9.937, 8.491, 6.202], [5.214, 8.133, 9.053], [2.143, 9.734, 6.127], [3.675, 6.67, 14.988], [4.777, 8.57, 12.835], [4.155, 8.428, 10.162], [0.53, 0.123, 12.958], [5.153, 6.782, 8.137], [8.458, 3.424, 8.277], [2.926, 3.176, 12.68], [2.932, 2.97, 9.192], [3.918, 0.173, 11.524], [5.375, 6.476, 6.54], [7.667, 0.244, 14.924], [8.534, 5.994, 8.037], [2.392, 8.348, 11.863], [9.028, 3.075, 6.779], [9.799, 1.006, 13.564], [9.812, 5.051, 10.116], [8.937, 9.77, 6.291], [0.853, 6.307, 11.781], [9.098, 7.178, 5.665], [3.725, 9.862, 5.686], [1.899, 6.135, 7.185], [6.188, 0.634, 10.355], [8.52, 4.809, 9.147], [7.903, 9.195, 14.466], [2.922, 4.879, 6.946], [5.168, 9.394, 6.31], [10.449, 7.977, 7.656], [6.237, 2.477, 16.493], [0.84, 8.941, 5.423], [6.678, 8.59, 9.684], [1.397, 1.139, 12.045], [2.088, 9.04, 18.919], [1.604, 2.741, 11.869], [6.382, 10.398, 5.876], [2.355, 1.893, 8.138], [2.159, 6.897, 11.032], [4.258, 2.406, 9.972], [10.18, 4.444, 13.621], [8.192, 1.866, 6.082], [4.946, 1.353, 11.043], [2.261, 3.598, 6.154], [1.656, 7.3, 9.528], [8.988, 4.465, 5.927], [9.81, 6.053, 11.391], [8.978, 8.966, 11.583], [4.174, 2.343, 24.049], [5.743, 3.822, 17.298], [2.885, 4.096, 24.419], [0.41, 9.412, 15.967], [1.509, 4.095, 22.95], [0.387, 9.345, 22.653], [8.166, 5.838, 22.459], [8.161, 9.34, 22.458], [2.041, 2.263, 18.709], [4.171, 9.343, 24.05], [10.287, 9.245, 18.102], [5.64, 5.844, 22.652], [5.325, 7.593, 24.47], [2.064, 0.116, 17.0], [2.913, 9.343, 22.467], [8.607, 2.275, 20.328], [10.084, 2.441, 18.783], [2.153, 5.437, 15.769], [6.927, 9.317, 18.875], [8.131, 7.592, 24.411], [7.139, 0.567, 20.835], [5.38, 2.311, 12.273], [1.508, 7.596, 22.951], [9.567, 7.702, 20.317], [2.88, 0.593, 24.421], [3.286, 9.455, 20.454], [1.771, 7.538, 20.854], [4.177, 5.843, 24.047], [9.592, 0.414, 20.123], [6.76, 4.095, 22.944], [5.433, 2.48, 15.088], [10.571, 7.596, 24.474], [5.327, 4.094, 24.472], [2.883, 7.596, 24.423], [5.271, 4.926, 13.23], [1.741, 4.086, 20.642], [9.419, 9.343, 24.042], [2.916, 5.847, 22.466], [0.389, 2.346, 22.653], [5.635, 9.346, 22.654], [6.988, 4.223, 20.784], [9.421, 2.344, 24.043], [5.894, 7.444, 18.954], [5.837, 0.686, 19.134], [5.323, 0.595, 24.474], [3.173, 2.327, 20.391], [8.13, 0.596, 24.407], [10.57, 0.594, 24.471], [0.664, 7.551, 19.035], [10.029, 5.753, 18.786], [8.132, 4.097, 24.42], [9.551, 4.085, 20.52], [6.752, 0.595, 22.942], [8.163, 2.352, 22.459], [8.314, 9.323, 20.346], [0.392, 5.846, 22.658], [10.574, 4.093, 24.473], [4.377, 7.712, 20.337], [1.506, 0.595, 22.949], [9.421, 5.842, 24.045], [7.137, 2.398, 19.049], [4.756, 7.804, 17.247], [6.755, 7.595, 22.941], [2.041, 5.983, 18.803], [3.242, 5.913, 20.358], [7.057, 7.555, 20.799], [1.774, 0.568, 20.663], [2.915, 2.341, 22.467], [8.496, 5.845, 20.303], [5.637, 2.346, 22.654], [0.674, 0.621, 18.728], [5.651, 1.119, 17.16], [4.726, 5.694, 18.913], [1.258, 10.006, 14.277], [4.799, 8.071, 14.624], [4.519, 3.422, 13.677], [9.191, 5.41, 12.777], [3.345, 2.105, 16.78], [4.303, 4.106, 20.692], [1.696, 7.824, 16.685], [3.895, 9.497, 15.433], [3.217, 3.896, 15.288], [3.416, 5.951, 11.058], [4.279, 9.911, 18.622], [0.607, 4.117, 18.949], [10.176, 0.838, 16.421], [7.816, 2.501, 16.378], [4.416, 0.641, 20.748], [4.622, 2.435, 19.011], [6.645, 8.251, 14.991], [5.25, 4.78, 10.792], [0.756, 5.328, 14.494], [9.268, 8.692, 15.196], [3.269, 8.995, 17.208], [1.167, 4.267, 17.178], [5.744, 4.077, 19.232], [9.024, 1.641, 15.175]]}, "run_times": ["melt and quench of 2 cells with the learned potential PET-MAD, 64 runs (169 atoms): 3,051 to 6,367 s each on 4 vCPUs (AMD EPYC).", "r²SCAN relaxation, 128 runs (169 atoms): 98 to 828 s each on 16 vCPUs (AMD EPYC, Intel Xeon).", "HSE06 single point, 3 runs (169 atoms): 492 to 898 s each on 16 vCPUs (AMD EPYC, Intel Xeon)."]}